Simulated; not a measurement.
{"formula": "MnSO3·3H2O", "space_group": "P2_1/c", "property": "orbital make-up of the electronic states", "method": {"name": "r²SCAN+U+rVV10 (U = 1.7 eV on Mn), with Löwdin's projections of the states", "program": "our DFT code", "known_error": "In our tests on eleven compounds of Cr to Ni, VASP's U, which acts on other orbitals than our DFT code's, gave the d states 1 to 9 points more of the valence edge, in one made the lowest empty state another band's, and moved the d states' centre up by up to 0.4 eV and the anion's p down by up to 0.6 in the five where those were compared, while another choice of orbitals often changes a share by 10 to 60% of itself."}, "notes": ["Our DFT code projects the states on free atoms' orbitals, made orthogonal by Löwdin's method, and our own script averages over energy, so counts and shares are approximate.", "A shell's centre is the mean energy of the middle 80% of its filled states, over all its element's atoms, and its marks are the means around their 10% and 90% points. Its count includes its share of the bonds, so a formally empty shell has one too.", "What a shell has below the lowest energy that is counted, as in the 2s bands of N, O and F, is left out, so its count can be short.", "Energies are from the valence-band top, and states are counted down to −12 eV. A shell may have gaps between its marks, so its centre is a mean and needn't be a level. Weight in a distant band can pull a mark far out, and the centre too.", "The U lowers the filled states of the shell that it acts on and raises the empty ones, so these figures depend on its size.", "The shares of the highest filled and the lowest empty state are means over any states that are degenerate with them. Those within 0.3 eV can differ, since a flatter band nearby can outweigh that state.", "The rest of the states lies in shells that aren't named, such as most elements' outer s, or in no orbital, as between the atoms. Most metals' empty p shells aren't projected on, so their neighbours' counts and shares take in part of that weight.", "The remaining notes are on the crystal's structure and ground state.", "In our tests on oxides of divalent Mn or Ni, the gap in r²SCAN with a U was mostly too narrow, by up to 1.8 eV.", "r²SCAN+U+rVV10 can choose the wrong magnetic order, or give one to a crystal that really has none."], "values": {"filled_shells": {"Mn 3d": {"electrons_per_atom": 5.2, "centre_eV": -1.91, "lower_mark_eV": -4.7, "upper_mark_eV": -0.1}, "H 1s": {"electrons_per_atom": 0.4, "centre_eV": -8.09, "lower_mark_eV": -9.2, "upper_mark_eV": -4.9}, "S 3p": {"electrons_per_atom": 2.1, "centre_eV": -5.5, "lower_mark_eV": -7.5, "upper_mark_eV": -0.7}, "O 2p": {"electrons_per_atom": 5.0, "centre_eV": -4.56, "lower_mark_eV": -8.5, "upper_mark_eV": -1.5}}, "shares_within_0.3_eV_of_the_valence_band_top_percent": {"Mn 3d": 56, "O 2p": 36, "S 3p": 1, "H 1s": 1, "the rest": 6}, "shares_within_0.3_eV_of_the_conduction_band_bottom_percent": {"Mn 3d": 69, "S 3p": 9, "O 2p": 5, "H 1s": 4, "the rest": 13}, "shares_of_the_highest_filled_state_percent": {"Mn 3d": 54, "O 2p": 37, "S 3p": 1, "H 1s": 1, "the rest": 7}, "shares_of_the_lowest_empty_state_percent": {"Mn 3d": 39, "H 1s": 12, "S 3p": 10, "O 2p": 5, "the rest": 34}}, "structure": {"cell": {"a": 6.638, "b": 8.74, "c": 10.384, "beta": 123.69}, "sites": [["Mn", "4e", 0.2168, 0.2402, 0.1415], ["H", "4e", 0.2202, 0.5224, 0.4784], ["H", "4e", 0.3083, 0.6852, 0.7685], ["H", "4e", 0.3199, 0.6751, 0.1006], ["H", "4e", 0.4739, 0.5419, 0.8532], ["H", "4e", 0.4836, 0.0049, 0.131], ["H", "4e", 0.471, 0.6757, 0.0242], ["S", "4e", 0.0003, 0.5701, 0.1736], ["O", "4e", 0.0437, 0.6399, 0.3228], ["O", "4e", 0.0575, 0.7044, 0.1], ["O", "4e", 0.2134, 0.0398, 0.7321], ["O", "4e", 0.3125, 0.0343, 0.0763], ["O", "4e", 0.4669, 0.6542, 0.8585], ["O", "4e", 0.4832, 0.6601, 0.1226]], "relaxed_in": "r²SCAN+U+rVV10 (U = 1.7 eV on Mn)", "starting_structure": "a calculated one from the Materials Project"}, "ground_state": {"method": "r²SCAN+U+rVV10", "program": "our DFT code", "energy_above_hull_meV_per_atom": 28, "magnetic_order": "antiferromagnetic"}, "run_times": {"this_property": ["Our DFT code, r²SCAN+U+rVV10 single point with density of states (56 atoms, 36 k-points, 441-point k-mesh for the density of states, spin-polarised): 11 min on 16 vCPUs (AMD EPYC)."]}}